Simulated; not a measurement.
{"formula": "La2MgFeO6", "space_group": "C2/m", "property": "effective masses", "method": {"name": "r²SCAN+U without spin–orbit coupling or phonons, as the bare bands' conductivity masses, averaged over each edge's carriers at 300 K", "program": "The DFT code and BoltzTraP2 26.3.1"}, "notes": ["A carrier's mass is the harmonic mean over directions.", "The distance to the next band is the least at one k-point, among the states within 0.1 eV of the edge.", "The masses are averaged over magnetic domains.", "The moments are held in their order, which a real crystal may have lost at 300 K. Another order, even of nearly the same energy, can halve or double a heavy mass.", "Values are capped at 50 mₑ. A heavier mass is only rough, and the interpolation's noise can make it far too light.", "These masses can depend strongly on the U, and with the same U two codes differed by a quarter in one of our tests. Real carriers in such a crystal may hop as small polarons, which are left out.", "The remaining notes are on the crystal's structure and ground state.", "In our tests on oxides, the gap in r²SCAN with a U missed measured ones by 0.5 eV on average, and was about as often too wide as too narrow.", "r²SCAN+U can choose the wrong magnetic order, or give one to a crystal that really has none."], "caution": "Some of these results are doubtful; see the notes after them.", "structure": {"cell": {"a": 9.618, "b": 5.406, "c": 5.503, "beta": 123.24}, "sites": [["La", "4i", 0.2472, 0, 0.7437], ["Mg", "2a", 0, 0, 0], ["Fe", "2d", 0, 0.5, 0.5], ["O", "4i", 0.2471, 0, 0.1685], ["O", "8j", 0.0422, 0.2588, 0.3063]], "relaxed_in": "r²SCAN+U (U = 2.5 eV on Fe)", "starting_structure": "a calculated one from the Materials Project"}, "values": {"electron_mass_mₑ": 33, "electron_masses_by_direction_mₑ": {"at 19° from c": 23, "along b": 29, "at 19° from the normal to the bc plane": "over 50"}, "electron_density_of_states_mass_mₑ": 22, "effective_density_of_conduction_states_at_300_K_per_cm3": 2.6e+21, "distance_to_the_next_conduction_band_of_its_spin_eV": 1.0, "hole_mass_mₑ": 6.4, "hole_masses_by_direction_mₑ": {"at 20° from [101]": 3.7, "along b": 8.9, "at 15° from [10−1]": 11}, "hole_density_of_states_mass_mₑ": 11, "effective_density_of_valence_states_at_300_K_per_cm3": 9.5e+20, "distance_to_the_next_valence_band_of_its_spin_eV": 0.52}, "ground_state": {"method": "r²SCAN+U", "program": "dft", "energy_above_hull_meV_per_atom": 15, "magnetic_order": "antiferromagnetic"}, "notes_on_the_results": {"notes": ["Electrons: 22.9 mₑ at 19° from c, 28.7 along b and 82 at 19° from the normal to the bc plane, with a harmonic mean of 33.1. Their density-of-states mass, with all bands and valleys, is 22.2 mₑ. At the edge's own wavevector, the next band of its spin lies 1.18 eV higher. Among the states within 0.1 eV of the edge, that vertical distance falls to about 1.00 eV.", "The gap of these bands, 1.11 eV, is well under HSE06's, 2.31, but HSE06 can overstate the gaps of such compounds, so either may be the nearer.", "The magnetic cell is twice as large as the crystal's primitive cell. That folds the bands, so the next band can be the same one, brought from another wavevector.", "The remaining notes are on the crystal's structure and ground state.", "The crystal's relaxation began in space group P-1 with 10 atoms in the primitive cell, and ended within 0.03 Å of the higher symmetry of space group C2/m.", "In rougher runs, whose k-points may differ, another magnetic order lies only 1.8 meV per Fe above the one that is given, and has a gap in r²SCAN+U that is about 0.3 eV narrower."], "on_the_method": {"known_error": "We have no test on magnets or on bands as narrow as its electrons' and holes', whose masses depend strongly on the functional and the U, and whose real carriers often hop as small polarons."}}, "run_times": {"this_property": ["r²SCAN+U single point with band energies, 6 runs (20 atoms, 196 k-points, spin-polarised): from 22 s (bands at 2 k-points) to 71 s (bands at 320 k-points) on 16 vCPUs (AMD EPYC), summing to 5.0 min.", "BoltzTraP2, band interpolation and Boltzmann transport (20 atoms, 4 bands, 636 irreducible k-points): 10 s on 4 vCPUs (AMD EPYC).", "Together these used 80 vCPU-minutes."]}}